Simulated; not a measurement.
{"property": "core-level binding energies and their shifts (XPS)", "surface": "Si(100)-(2×1), with one Cl on each dimer atom", "species": "Sn(NMe2)4 (tetrakis(dimethylamido)tin), after a reaction on the surface. It is split into C4H12Cl2N2Sn (with Cl2 from the slab, with no bond to the surface) and 2 × C2H6N (bonded to the surface's Si). Within the adsorbate 2 Sn–N bonds opened. Within the slab 2 Si–Cl bonds opened.", "structure_from": "r²SCAN+rVV10 in our DFT code relaxed it, after a search with a learned potential. That search was for the whole adsorbate and met this product on the way, so other products may lie lower, and the barrier to it wasn't calculated. In that functional it lies at -0.74 eV from the clean slab and the free adsorbate.", "series": ["Core levels of the products of the adsorption of the compounds M(NMe2)4 on Si(100)-(2×1), with one Cl on each dimer atom, changing the central atom M", "Core levels of the products of the adsorption of Sn(NMe2)4 on the Cl-ended (100) faces of Si and Ge, changing the share of Ge", "Core levels of the products of the adsorption of Sn(NMe2)4 on Si(100), changing how the surface is ended"], "slab": "The slab was cut from the bulk crystal, with 7 atomic layers and an H-capped back. The lowest 2 layers and their H are held. Here its cell has 56 Si, 40 H, 8 Cl, Sn, 8 C and 4 N in all, on 1.18 nm², which makes 0.85 of the added species per nm².", "definition": "A binding energy is the energy that takes one electron out of that atom's core shell, with the other electrons relaxed and the nuclei held, as in the main line of an X-ray photoelectron spectrum (XPS). It counts from the clean face's vacuum level, with the substrate's own lines held where they are on the clean face, as spectra are aligned in practice. A measured spectrum counts from the sample's Fermi level, and so lies several eV lower, so it's the distances between the lines here, the substrate's included, that compare with one. A shift is this line less the other, so that a positive one is a higher binding energy. Its initial-state part is the change in the depth of the shell's Kohn–Sham level without a hole, and its final-state part is the rest, which is negative where the hole is better screened. Satellites, multiplets and vibrations are left out.", "method": "Plane-wave PAW DFT in VASP 6.6.1, in r²SCAN, HSE06 and PBEsol, all on that one structure, with a cutoff of 450 eV, real-space projectors, Gaussian smearing of 0.05 eV, a shifted 2×2 mesh, and the Coulomb kernel cut off across the vacuum. The PAW files are Si_GW, H, Cl_GW, Sn_d, C and N_GW. Each energy is the difference of two self-consistent total energies, with and without the hole (ΔSCF). The hole is spherical and has no spin, and the rest of the core is frozen. The runs have no spin. The electron leaves the slab. Our own classical correction turns the thin slab, with a hole in every cell, into a thick solid with one hole. It treats the hole as a charge in a layered dielectric (after Komsa and Pasquarello, Phys. Rev. Lett. 110, 095505, 2013), whose permittivity is the slab's own answer to a field in r²SCAN. With a hole the bands' fillings are held, with few or no empty bands, so VASP's warnings of too few bands and of their order are expected. The energy is minimised until a step gains under 3 meV, or for at most 16 steps (twice, if those still gain over 30), in PBEsol from the ground state's orbitals, and then in each other functional from the last one's. That aims at the state which grows out of the ground state, though where the hole pulls an empty level down, electrons can drift into it. HSE06 took one point of that mesh, plus r²SCAN's change from there to the whole mesh. Charges are Bader's, from critic2, and count the hole's own. They're only a rough guide to a shift, since a hole makes its atom's basin swell, and the border between two atoms of one element moves easily. So a species' gain of Bader electrons overstates what the hole draws from the slab, most of all where its atom is bonded to the surface. A bond here is a distance within about 0.4 Å of the sum of two covalent radii.", "scale": "The calculation gives only differences, so each functional is made to match one measured line of each element, which no shift depends on: Sn 3d5/2 at 484.9 eV from the Fermi level in white tin (as given by the X-Ray Data Booklet), with HSE06 made to match r²SCAN on SnMe4 gas instead; N 1s at 405.52 eV in NH3 gas (as given by Jana and Herbert, 2023); C 1s at 290.84 eV in CH4 gas (as given by Wang and Chong, 2025); Si 2p3/2 at 107.1 eV in SiH4 gas (our estimate from the 107.3 eV that Ozaki et al., 2016 give for Si 2p, which we take for the doublet's centre); Cl 2p3/2 at 207.39 eV in HCl gas (as given by Beach, 1985). ", "known_errors": "Our lab check was on bare and ended faces of Si, Ge, diamond and SiC, small organic molecules on Si and Ge, and bare III–V faces. r²SCAN missed 31 measured shifts between two lines of one element in one sample by 0.12 eV on average, or 25% of their mean size (HSE06 by 0.12 eV and PBEsol by 0.14 eV), and by 0.6 at most, and had the right sign in 24 of the 25 of 0.2 eV or more. It missed 6 distances between lines of unlike elements by 0.17 eV on average, or 0.06% (HSE06 by 0.16 eV and PBEsol by 0.24 eV), and by 0.3 at most. In a change of those from one species or surface to another it missed by 0.23 eV, or 25% of the changes' mean size. That met our own marks. It had no case like this one, with such a species on this sort of substrate, so these values' errors may be larger. The scale of Sn is set in a metallic crystal, and carries over to other materials less well. On such scales r²SCAN's binding energies of gases were off from measurements by -0.1 to +0.1 eV for Sn, -1.2 to -0.3 eV for Ti, -1.1 to -0.3 eV for Cr, +0.3 to +0.4 eV for Fe and +0.2 to +0.9 eV for Co (at most 0.3%), and no other element was tested. A distance between such a line and another element's has that error too, and shifts between like compounds should be surer. On the molecules by which we chose the PAW files, r²SCAN's shifts differed on average from those of all-electron PySCF, whose whole core relaxes, by 0.03 eV for Sn (1%; 5 molecules; 0.17 eV in the final-state part alone), 0.04 eV for N (1%; 8 molecules; 0.02 eV in the final-state part alone), 0.05 eV for C (1%; 10 molecules; 0.03 eV in the final-state part alone), 0.18 eV for Si (7%; 6 molecules; 0.11 eV in the final-state part alone) and 0.09 eV for Cl (3%; 7 molecules; 0.03 eV in the final-state part alone). In tests on a few insulators and semiconductors, a line moved by 0.03 eV on average and 0.16 at most with the holes twice as far apart, at the same coverage (21 holes, in PBEsol); by 0.03 eV on average and 0.10 at most with a thicker slab (9 holes, in PBEsol); by 0.01 eV on average and 0.08 at most with a finer k-mesh (15 holes, in PBEsol); by 0.03 eV on average and 0.13 at most with a cutoff of 600 eV and exact projectors (9 holes, in r²SCAN). No shift of a surface species from a free molecule was checked against measurements, and such a one also has the error of the face's vacuum level. The lines are for this coverage, and include the field of the species in the other cells. In three PBEsol tests outside metals, a quarter of the coverage moved a line by 0.14 to 0.37 eV, or 14 to 27% of the species' change to the vacuum level. A line also depends on its structure: bonds 0.02 Å shorter moved one molecule's Hf 4f by 0.22 eV.", "substrate": {"about": "Its own lines are of a hole on one atom near the clean slab's middle, which is only 6 Å under its outermost atoms, moved by their initial-state shifts to the mean of that element's atoms there.", "binding_energy_eV": {"Si 2p3/2": {"r²SCAN": 104.93, "HSE06": 105.07, "PBEsol": 105.01}}, "standard_deviation_of_those_atoms'_levels_in_r²SCAN_eV": {"Si": 0.14}, "electronic_permittivity_in_the_slab's_middle_in_r²SCAN": 11.6, "change_of_the_vacuum_level_from_the_clean_face's_in_r²SCAN_eV": -0.71}, "lines": [{"line": "Sn 3d5/2", "atom": "Sn1", "which_is": "Sn in C4H12N2Sn, bonded to 2 N, and to 2 Cl of the surface", "atoms_like_it_with_itself": 1, "bond_lengths_ang": {"N": [2.02, 2.02], "surface Cl": [2.38, 2.42]}, "height_over_the_clean_face's_outermost_heavy_atom_ang": 1.7, "doubt": "Its energy was slow to settle, probably as electrons drifted into a level that the hole pulls down. So every functional's value may include some or all of that transfer, and a measured line may be split, or lie higher. ", "binding_energy_eV": {"r²SCAN": 492.19, "HSE06": 492.36, "PBEsol": 491.88}, "shifts": [{"from": "free Sn(NMe2)4's Sn bonded to 4 N", "eV": {"r²SCAN": 0.72, "HSE06": 0.78, "PBEsol": 0.55}, "initial-state_part_in_r²SCAN_eV": 2.1, "final-state_part_in_r²SCAN_eV": -1.38}], "in_r²SCAN": {"bader_charge_without_and_with_the_hole_e": [2.05, 2.18], "species'_gain_of_bader_electrons_with_the_hole": 0.43, "correction_for_the_hole's_images_already_included_eV": 3.24}}, {"line": "N 1s", "atom": "N2", "which_is": "N in C2H6N, bonded to 2 C, and to Si of the surface", "atoms_like_it_with_itself": 1, "bond_lengths_ang": {"C": [1.46, 1.46], "surface Si": [1.71]}, "height_over_the_clean_face's_outermost_heavy_atom_ang": -0.2, "binding_energy_eV": {"r²SCAN": 403.34, "HSE06": 403.37, "PBEsol": 403.42}, "shifts": [{"from": "free Sn(NMe2)4's N bonded to 2 C and Sn", "eV": {"r²SCAN": -0.04, "HSE06": -0.07, "PBEsol": -0.13}, "initial-state_part_in_r²SCAN_eV": 1.49, "final-state_part_in_r²SCAN_eV": -1.53}], "in_r²SCAN": {"bader_charge_without_and_with_the_hole_e": [-1.59, -1.36], "species'_gain_of_bader_electrons_with_the_hole": 0.26, "correction_for_the_hole's_images_already_included_eV": 2.88}}, {"line": "N 1s", "atom": "N3", "which_is": "N in C2H6N, bonded to 2 C, and to Si of the surface", "atoms_like_it_with_itself": 1, "bond_lengths_ang": {"C": [1.48, 1.49], "surface Si": [1.82]}, "height_over_the_clean_face's_outermost_heavy_atom_ang": -0.1, "binding_energy_eV": {"r²SCAN": 404.11, "HSE06": 404.17, "PBEsol": 404.16}, "shifts": [{"from": "free Sn(NMe2)4's N bonded to 2 C and Sn", "eV": {"r²SCAN": 0.73, "HSE06": 0.73, "PBEsol": 0.61}, "initial-state_part_in_r²SCAN_eV": 2.43, "final-state_part_in_r²SCAN_eV": -1.7}], "in_r²SCAN": {"bader_charge_without_and_with_the_hole_e": [-1.48, -1.31], "species'_gain_of_bader_electrons_with_the_hole": 0.28, "correction_for_the_hole's_images_already_included_eV": 2.94}}, {"line": "C 1s", "atom": "C4", "which_is": "C in C2H6N, bonded to 3 H and N", "atoms_like_it_with_itself": 4, "bond_lengths_ang": {"H": [1.09, 1.09, 1.09], "N": [1.46]}, "height_over_the_clean_face's_outermost_heavy_atom_ang": 1.0, "binding_energy_eV": {"r²SCAN": 290.32, "HSE06": 290.34, "PBEsol": 290.22}, "shifts": [{"from": "free Sn(NMe2)4's C bonded to 3 H and N", "eV": {"r²SCAN": -0.64, "HSE06": -0.64, "PBEsol": -0.72}, "initial-state_part_in_r²SCAN_eV": 0.9, "final-state_part_in_r²SCAN_eV": -1.54}], "in_r²SCAN": {"bader_charge_without_and_with_the_hole_e": [0.43, -0.77], "species'_gain_of_bader_electrons_with_the_hole": 0.2, "range_of_the_like_atoms'_initial-state_shifts_from_this_one_eV": [-0.14, 0.3], "correction_for_the_hole's_images_already_included_eV": 3.03}}, {"line": "N 1s", "atom": "N5", "which_is": "N in C4H12N2Sn, bonded to 2 C and Sn", "atoms_like_it_with_itself": 1, "bond_lengths_ang": {"C": [1.45, 1.45], "Sn": [2.02]}, "height_over_the_clean_face's_outermost_heavy_atom_ang": 2.7, "binding_energy_eV": {"r²SCAN": 403.35, "HSE06": 403.42, "PBEsol": 403.48}, "shifts": [{"from": "free Sn(NMe2)4's N bonded to 2 C and Sn", "eV": {"r²SCAN": -0.03, "HSE06": -0.02, "PBEsol": -0.06}, "initial-state_part_in_r²SCAN_eV": 1.1, "final-state_part_in_r²SCAN_eV": -1.13}], "in_r²SCAN": {"bader_charge_without_and_with_the_hole_e": [-1.29, -1.19], "species'_gain_of_bader_electrons_with_the_hole": 0.27, "correction_for_the_hole's_images_already_included_eV": 3.39}}, {"line": "N 1s", "atom": "N6", "which_is": "N in C4H12N2Sn, bonded to 2 C and Sn", "atoms_like_it_with_itself": 1, "bond_lengths_ang": {"C": [1.44, 1.45], "Sn": [2.02]}, "height_over_the_clean_face's_outermost_heavy_atom_ang": 2.5, "binding_energy_eV": {"r²SCAN": 403.51, "HSE06": 403.58, "PBEsol": 403.61}, "shifts": [{"from": "free Sn(NMe2)4's N bonded to 2 C and Sn", "eV": {"r²SCAN": 0.13, "HSE06": 0.14, "PBEsol": 0.07}, "initial-state_part_in_r²SCAN_eV": 1.48, "final-state_part_in_r²SCAN_eV": -1.35}], "in_r²SCAN": {"bader_charge_without_and_with_the_hole_e": [-1.25, -1.19], "species'_gain_of_bader_electrons_with_the_hole": 0.29, "correction_for_the_hole's_images_already_included_eV": 3.33}}, {"line": "C 1s", "atom": "C7", "which_is": "C in C4H12N2Sn, bonded to 3 H and N", "atoms_like_it_with_itself": 4, "bond_lengths_ang": {"H": [1.09, 1.1, 1.1], "N": [1.45]}, "height_over_the_clean_face's_outermost_heavy_atom_ang": 3.6, "binding_energy_eV": {"r²SCAN": 290.93, "HSE06": 290.95, "PBEsol": 290.87}, "shifts": [{"from": "free Sn(NMe2)4's C bonded to 3 H and N", "eV": {"r²SCAN": -0.04, "HSE06": -0.03, "PBEsol": -0.08}, "initial-state_part_in_r²SCAN_eV": 1.01, "final-state_part_in_r²SCAN_eV": -1.05}], "in_r²SCAN": {"bader_charge_without_and_with_the_hole_e": [0.36, -0.77], "species'_gain_of_bader_electrons_with_the_hole": 0.21, "range_of_the_like_atoms'_initial-state_shifts_from_this_one_eV": [-0.19, 0.11], "correction_for_the_hole's_images_already_included_eV": 3.54}}, {"line": "Si 2p3/2", "atom": "Si8", "which_is": "surface Si bonded to 3 Si, and to N of the species", "atoms_like_it_with_itself": 2, "bond_lengths_ang": {"Si": [2.38, 2.41, 2.42], "species N": [1.71]}, "height_over_the_clean_face's_outermost_heavy_atom_ang": -1.8, "binding_energy_eV": {"r²SCAN": 105.45, "HSE06": 105.6, "PBEsol": 105.44}, "shifts": [{"from": "the substrate's own line", "eV": {"r²SCAN": 0.52, "HSE06": 0.53, "PBEsol": 0.44}, "initial-state_part_in_r²SCAN_eV": 0.25, "final-state_part_in_r²SCAN_eV": 0.27}], "in_r²SCAN": {"bader_charge_without_and_with_the_hole_e": [1.04, -0.16], "range_of_the_like_atoms'_initial-state_shifts_from_this_one_eV": [0.0, 0.3], "correction_for_the_hole's_images_already_included_eV": 2.74}}, {"line": "Cl 2p3/2", "atom": "Cl9", "which_is": "surface Cl bonded to Sn of the species", "atoms_like_it_with_itself": 1, "bond_lengths_ang": {"species Sn": [2.42]}, "height_over_the_clean_face's_outermost_heavy_atom_ang": 2.9, "binding_energy_eV": {"r²SCAN": 203.74, "HSE06": 203.76, "PBEsol": 203.71}, "in_r²SCAN": {"bader_charge_without_and_with_the_hole_e": [-0.63, 0.05], "correction_for_the_hole's_images_already_included_eV": 3.39}}, {"line": "Cl 2p3/2", "atom": "Cl10", "which_is": "surface Cl bonded to Sn of the species", "atoms_like_it_with_itself": 1, "bond_lengths_ang": {"species Sn": [2.38]}, "height_over_the_clean_face's_outermost_heavy_atom_ang": -0.3, "binding_energy_eV": {"r²SCAN": 203.96, "HSE06": 204.03, "PBEsol": 203.92}, "in_r²SCAN": {"bader_charge_without_and_with_the_hole_e": [-0.58, 0.02], "correction_for_the_hole's_images_already_included_eV": 3.03}}], "agreement_of_the_functionals": {"shifts_whose_sign_they_agree_on": 4, "shifts_whose_sign_they_disagree_on": 0, "other_shifts_within_0.1_eV_of_zero_in_one_or_more": 4, "their_mean_span": "0.10 eV, or 27% of the shifts' mean size"}, "clean_face's_top_atoms'_binding_energies_in_r²SCAN_eV": ["Cl bonded to Si, 0.0 Å deep: 204.56", "Si bonded to Cl and 3 Si, 1.9 Å deep: 105.80", "Si bonded to 4 Si, 3.2 Å deep: 104.85"], "structure": {"about": "In Å, with z along the outward normal. The atoms with lines are numbered, and the rest of the species and the slab's nearest atoms follow.", "cell_ang": [[10.872, 0.0, 0.0], [0.0, 10.872, 0.0], [0.0, 0.0, 26.0]], "atoms": ["Sn1 0.00 0.00 0.00", "N2 1.37 2.82 -1.93", "N3 -1.87 -0.54 -1.82", "C4 1.12 3.65 -0.75", "N5 -0.37 -1.74 0.95", "N6 -1.32 1.33 0.77", "C7 -1.48 -1.84 1.88", "Si8 0.68 2.99 -3.49", "Cl9 2.02 0.59 1.19", "Cl10 1.13 -0.39 -2.05", "C 0.76 -2.55 1.37", "H -1.15 -1.72 2.92", "H -1.97 -2.82 1.80", "H -2.24 -1.07 1.68", "H 1.62 -2.39 0.72", "H 0.50 -3.62 1.33", "H 1.07 -2.31 2.40", "C -3.14 -0.46 -1.06", "C -1.50 -1.97 -2.02", "H -3.29 0.54 -0.67", "H -3.10 -1.17 -0.24", "H -4.00 -0.73 -1.67", "H -2.34 -2.54 -2.42", "H -0.66 -2.04 -2.69", "H -1.22 -2.41 -1.06", "C 2.69 2.21 -1.92", "H 1.96 4.32 -0.57", "H 0.23 4.25 -0.88", "H 1.01 3.02 0.13", "H 2.83 1.61 -1.02", "H 3.48 2.96 -1.96", "H 2.81 1.54 -2.77", "C -1.07 1.64 2.17", "C -1.86 2.46 0.06", "H -0.66 0.77 2.70", "H -2.02 1.90 2.64", "H -0.38 2.48 2.31", "H -1.83 2.30 -1.02", "H -1.31 3.39 0.27", "H -2.90 2.62 0.35", "Si -2.08 0.16 -3.48", "Si 2.44 3.76 -4.90", "Cl 4.04 5.27 -1.82", "Si -0.24 1.09 -4.66", "Cl 6.35 7.50 -1.82", "Si -1.09 4.63 -3.67", "Cl -1.87 5.34 -1.88", "Cl 4.29 10.24 -1.60", "Si 7.91 9.26 -4.83", "Cl 1.31 7.20 -1.66", "Cl 6.27 13.50 -1.89", "Si 6.10 8.21 -3.75", "Si 1.71 7.18 -3.69", "Si 4.46 9.94 -3.64", "Si 3.45 5.55 -3.78", "Si 7.07 12.76 -3.66", "Si 5.31 11.78 -4.87", "Si -0.12 6.37 -4.91", "Si 2.58 9.08 -4.78", "Si 1.17 5.07 -6.38"]}, "run_times": ["the ground state of a slab in VASP, in PBEsol and then r²SCAN, with its answer to a field (117 atoms): 837 s on 16 vCPUs (AMD EPYC).", "the ground state of a slab in VASP, in PBEsol and then r²SCAN and then HSE06 (117 atoms): 814 s on 16 vCPUs (Intel Xeon).", "a core hole of a slab in VASP, in PBEsol and then r²SCAN, 10 runs (117 atoms): 273 to 491 s each on 16 vCPUs (AMD EPYC, Intel Xeon).", "a core hole of a slab in VASP, in PBEsol and then r²SCAN and then HSE06, 10 runs (117 atoms): 489 to 1,059 s each on 16 vCPUs (AMD EPYC, Intel Xeon)."]}